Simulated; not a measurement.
{"formula": "Rb2TeBr6", "space_group": "Fm-3m", "property": "relaxed structure and ground state", "method": {"name": "rVV10", "program": "VASP 6.6.1", "in_general": "The crystal is relaxed with density functional theory in VASP, a plane-wave PAW code, using rVV10, a nonlocal van der Waals functional, with spin. DFT starts from a learned potential's guess (PET-MAD or PET-OMat) where that lies near the starting structure, and from the starting structure too where the guess goes far. A few collinear magnetic orders are tried wherever a moment survives, and the relaxation keeps the starting symmetry unless such an order lowers it. All this is at 0 K, for perfectly ordered crystals, without zero-point energy, spin–orbit coupling or a Hubbard U. VASP gives the energies, forces and stresses, and our own optimiser moves the atoms and the cell, with the stress corrected for the finite cutoff."}, "values": {"volume_Å3_per_atom": 34.64, "density_g_per_cm3": 4.14, "formation_energy_eV_per_atom": -1.057, "band_gap_eV": 1.66, "least_direct_gap_eV": 1.99, "magnetic_order": "none"}, "structure": {"cell": {"a": 10.764}, "sites": [["Rb", "8c", 0.25, 0.25, 0.25], ["Te", "4a", 0, 0, 0], ["Br", "24e", 0.256, 0, 0]], "relaxed_in": "rVV10", "starting_structure": "a calculated one from the Materials Project", "before_relaxation": {"space_group": "Fm-3m", "cell": {"a": 11.128}, "sites": [["Rb", "8c", 0.25, 0.25, 0.25], ["Te", "4a", 0, 0, 0], ["Br", "24e", 0.2457, 0, 0]]}}, "notes_on_the_results": {"notes": ["Relaxed Rb₂TeBr₆: space group Fm-3m, 9 atoms in the primitive cell, 34.64 Å³ per atom, 4.14 g/cm³", "Neighbours: Rb has 12 Br at 3.81 Å [RbBr₁₂ cuboctahedron]. Te has 6 Br at 2.76 Å [TeBr₆ octahedron]. Br has 1 Te at 2.76 Å and 4 Rb at 3.81 Å.", "Formation energy: −1.057 eV per atom, from bcc Rb (space group Im-3m), trigonal Te (space group P3_121) and solid Br₂ (space group Cmce).", "Magnetism: no moments survive from a start with parallel spins.", "Band gap (rVV10): 1.66 eV, indirect, from W to L. The least direct gap is 1.99 eV, at L."]}, "run_times": {"this_calculation": ["The learned potential PET-MAD, first guess at the structure, which DFT may not use (9 atoms): 13 s on 4 vCPUs (AMD EPYC).", "VASP, rVV10 single point, 2 runs (9 atoms): 31 s (16 k-points, spin-polarised, light settings) and 54 s (4×4×4 k-mesh) on 16 vCPUs (AMD EPYC).", "The learned potential PET-OMat, finite-difference Hessian to precondition DFT's relaxation (9 atoms): 8 s on 4 vCPUs (AMD EPYC).", "VASP, rVV10 relaxation (9 atoms, 16 k-points, 5 steps): 3.1 min on 16 vCPUs (AMD EPYC).", "VASP, rVV10 single point with band energies (9 atoms, 3×3×3 k-mesh, bands at 33 k-points): 83 s on 16 vCPUs (AMD EPYC).", "Together these used 96 vCPU-minutes."]}}